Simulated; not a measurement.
{"formula": "Y6MgSe8", "space_group": "Fm-3m", "property": "orbital make-up of the electronic states", "method": {"name": "r²SCAN+rVV10, with Löwdin's projections of the states", "program": "our DFT code", "known_error": "In our tests on 61 crystals, our DFT code and VASP agreed within 0.05 eV on a centre and 1 point on a share nine times in ten, but another choice of orbitals often changes a share by 10 to 60% of itself, and typically moves a centre by 0.1 eV, or by 0.3 for an early metal's d and 0.7 for a metal's p."}, "notes": ["Our DFT code projects the states on free atoms' orbitals, made orthogonal by Löwdin's method, and our own script averages over energy, so counts and shares are approximate.", "A shell's centre is the mean energy of the middle 80% of its filled states, over all its element's atoms, and its marks are the means around their 10% and 90% points. Its count includes its share of the bonds, so a formally empty shell has one too.", "Energies are from the Fermi level, and states are counted down to −17 eV. A shell may have gaps between its marks, so its centre is a mean and needn't be a level. Weight in a distant band can pull a mark far out, and the centre too.", "Densities of states are of both spins, and are converged to about 5%, except beside narrow peaks and in dips. Those at the Fermi level are averaged over about 0.1 eV, so beside a steep edge they take in its tail.", "The rest of the states lies in shells that aren't named, such as most elements' outer s, or in no orbital, as between the atoms. Most metals' empty p shells aren't projected on, so their neighbours' counts and shares take in part of that weight.", "The d shell of Y is wide enough to take in part of the neighbours' states, so its weight in the filled states and at the Fermi level can be too high.", "These states are calculated without spin–orbit coupling, which would split Se 4p."], "values": {"filled_shells": {"Y 4d": {"electrons_per_atom": 2.1, "centre_eV": null, "lower_mark_eV": null, "upper_mark_eV": -0.4}, "Se 4p": {"electrons_per_atom": 4.7, "centre_eV": -4.73, "lower_mark_eV": -6.1, "upper_mark_eV": -3.3}}, "states_at_the_fermi_level_per_eV_per_atom": 0.23, "mean_states_per_eV_per_atom_in_ranges_from_the_fermi_level": {"−1.5 to 0 eV": 0.18, "−0.3 to 0 eV": 0.22, "0 to 0.3 eV": 0.26, "0 to 1.5 eV": 0.54}, "shares_at_the_fermi_level_percent": {"Y 4d": 82, "Se 4p": 11, "the rest": 7}, "states_at_the_fermi_level_per_eV_per_atom_of_its_element": {"Y 4d": 0.48, "Se 4p": 0.046}}, "structure": {"cell": {"a": 11.412}, "sites": [["Y", "24d", 0, 0.25, 0.25], ["Mg", "4a", 0, 0, 0], ["Se", "8c", 0.25, 0.25, 0.25], ["Se", "24e", 0.2436, 0, 0]], "relaxed_in": "r²SCAN+rVV10", "starting_structure": "a calculated one from the Alexandria database"}, "ground_state": {"method": "r²SCAN+rVV10", "program": "our DFT code", "energy_above_hull_meV_per_atom": 15, "magnetic_order": "none"}, "notes_on_the_results": {"notes": ["Part of Y 4d lies far down, among the s bands, which pull its lower mark down to −11.5 eV, and can pull its centre too, which comes out at −4.29 eV, so neither is given as a value.", "Within 1.5 eV of the Fermi level the density of states, per eV and atom and averaged over about 0.1 eV, is highest (0.87) at +1.35 eV. Within 1.5 eV of the Fermi level it is lowest (0.022) at the lower end of that range."]}, "run_times": {"this_property": ["Our DFT code, r²SCAN+rVV10 single point with density of states (15 atoms, 6×6×6 k-mesh, 10×10×10 k-mesh for the density of states): 21 s on 16 vCPUs (AMD EPYC)."]}}